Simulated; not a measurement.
{"formula": "Tb3MnB7", "space_group": "Cmcm", "property": "altermagnetism and spin splitting", "method": {"name": "r²SCAN", "program": "our DFT code", "known_error": "Its classing of a given order agreed with a second analysis for all 137 antiferromagnets in our tests, so it is as sure as the calculated order and structure."}, "notes": ["The class leaves out the moments of the 4f electrons that are held in the core, and so holds only while those have no order of their own.", "The remaining notes are on the crystal's structure and ground state.", "Tb is calculated as trivalent, with its 4f electrons held in the core, so their moment and levels are left out. Its PAW file is pslibrary's, regenerated with an added f projector that was set by agreement with VASP.", "r²SCAN can give a metal moments that are too large, or that the real one lacks, and can choose the wrong order."], "caution": "The crystal's structure or ground state is in some doubt; see the notes after the results.", "structure": {"cell": {"a": 3.429, "b": 15.842, "c": 9.376}, "sites": [["Tb", "4c", 0, 0.2436, 0.25], ["Tb", "8f", 0, 0.1053, 0.5605], ["Mn", "4c", 0, 0.0547, 0.25], ["B", "4c", 0, 0.4608, 0.25], ["B", "8f", 0, 0.2725, 0.5333], ["B", "8f", 0, 0.3691, 0.6522], ["B", "8f", 0, 0.478, 0.5982]], "relaxed_in": "r²SCAN", "starting_structure": "a calculated one from the Materials Project"}, "values": {"is_altermagnet_without_4f_moments": false, "largest_spin_moment_within_a_sphere_without_4f_moments_μB": 1.73}, "ground_state": {"method": "r²SCAN", "program": "our DFT code", "energy_above_hull_meV_per_atom": 0, "magnetic_order_without_4f_moments": "antiferromagnetic", "kind_of_order_is_decided_in_this_method": false}, "notes_on_the_results": {"notes": ["In the calculated order, spins are parallel out to 6.86 Å, and opposed in all of the Mn–Mn pairs at 7.95 Å and in all at 8.10 Å. The real crystal's pattern can be another.", "It isn't an altermagnet, since a translation takes one spin's atoms to the other's, which makes the two spins' bands the same at every k-point. None of the orders that were searched is one.", "The remaining notes are on the crystal's structure and ground state.", "The magnetic order is undecided, since the lowest states are too close to rank with confidence."]}}